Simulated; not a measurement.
{"what": "the O 1s, Si 2p and Al 2p XPS lines at a defect", "defect": "a vacancy of O", "passivant": "2 H", "place": "0.2 Å into the amorphous Al₂O₃ from interface 1, the upper (001) face of Si under Al₂O₃", "stack": "Al₂O₃ on Si(001)", "model": "The clean cell has 255 atoms and is 10.9 × 10.9 Å in the plane. It repeats 17 Å of Si and 15 Å of amorphous Al₂O₃, with no vacuum. The cell is a periodic stack of 17 Å of Si(001), at its own r²SCAN lattice in the plane, and 15 Å of amorphous Al₂O₃, of about 3.2 g/cm³. The channel's two faces have 24 Si–O and 4 Si–H bonds, and 2 Si–Si between their own atoms. The film has just enough oxygen to close every shell. The learned potentials NEP89 and PET-MAD melted the film and cooled it over about 110 ps, with restraints that kept the faces' chosen bonds, the layers and a small dipole, and kept it from crystallising. It was chosen from several such quenches for a clean gap and a weak field in the channel, in r²SCAN. r²SCAN made and undid 12 defects in it, to let it settle, and relaxed its atoms and its period. A real interface has many local structures, and this is only one model. The disorder of so small a cell leaves a built-in field of about 0.7 V/nm in the film, in HSE06, which shifts its levels with depth.", "method": "XPS binding energies by ΔSCF in VASP 6.6.1, with plane waves to 420 eV and PAW potentials, in the screened hybrid HSE06, the meta-GGA r²SCAN and the GGA PBEsol, each self-consistent. A binding energy is the total energy with one core electron taken from one atom, less the ground state's, with the atoms held. The valence electrons relax about the hole. The hole is spherical and has no spin, and the other core electrons are frozen, so there are no multiplets, spin–orbit splittings, satellites or widths. The structures were relaxed beforehand in our DFT code's HSE06. The runs have the one k-point (¼, ¼, ¼). The electron leaves the cell, and the hole's periodic images are removed by this study's own solution of Komsa and Pasquarello's model, with the layers' calculated optical permittivities. That leaves a lone hole at its nearest interface, with the thick layer on each side going on for ever, and with any layer of under 8.5 Å between them as it is. No layer has free carriers. The defect has the lowest form that a search found near its site, from starts that were built by rule or proposed by learned potentials. It's named as it was built, and its bonds show what it became. Only a few of the added and near atoms have a hole. Most near ones were picked for a bond to an added atom or for the largest change of their potential in our DFT code, so they aren't typical. Each charge has the spin that a search for lower electronic states found in our DFT code, and keeps it with the hole. Of the charges that stayed at the defect, those given are up to three that HSE06 has lowest as the Fermi level crosses the gap of Si, with the one at its top, and the neutral one of a bare O vacancy. None under −4 was tried, and those over +4 only for some impurities and added protons. The defect's own images are removed by that model too, with static permittivities, and its cell is lined up with the clean stack at the far atoms. The PAW files are Al_GW, H, O and Si_GW. VASP's warning from BRMIX comes once, as a charged cell's run starts from neutral atoms' densities, and is harmless there. Where mixing didn't settle, a run went on by direct minimisation, and any error from FEXCP is that first try's.", "known_errors": "Against measurements, this study's HSE06 values (r²SCAN's at metals) were off on average by 0.32 eV (28.4%) in 55 shifts of atoms at interfaces or defects (with the right sign in 50 of the 51 of 0.3 eV or more), 0.33 eV (12.1%) in 16 shifts between layers (with the right sign in 16 of the 16 of 0.3 eV or more) and 0.42 eV (42% of a typical shift of 1 eV) in 38 lines counted from another element's or from a metal's Fermi level. Our marks are 25% with nine right signs in ten for each of the first two groups, and 0.5 eV for the third. By those, the first misses. Without GeO₂'s values, whose miss led us to change Ge's PAW file, the first group was 0.29 eV (26.6%) off, and the first misses. 49 more measured values have no calculated one. A measured peak's assignment to a bonding is itself often inferred, and some were measured on another shell, as Ga's and Ge's 3d. Of the shifts in the first two groups, O's 12 were 0.50 eV (32.1%) off; Si's 36 were 0.20 eV (10.8%) off. As a test of the frozen core, HSE06's shifts between gas molecules were set against all-electron ΔSCF in PySCF: O 1s was, on average over 15 shifts, 0.02 eV (1%) off; Si 2p was, on average over 5 shifts, 0.26 eV (12%) too large; Al 2p was, on average over 2 shifts, 0.15 eV (12%) off. In r²SCAN, a cell of twice the area moved six shifts in three clean stacks by up to 0.04 eV (4% of a shift of 1 eV), and a 4 × 4 mesh of k-points by up to 0.01. A shift between two layers includes this model's interface dipole. Its error can only be judged from the band offsets, which have the functional's own error too. In our DFT code's HSE06 its barrier for holes from Si into amorphous Al₂O₃, as a mean over its interfaces, is 0.44 eV (14%) under the median of 4 laboratories' measurements, which span 0.8 eV. Over this study's defects the size checks average 0.02, 0.03 and 0.07 eV at charges 0, ±1 and ±2 (about 9, 3 and 6% of the initial-state changes), though far-reaching forms have none. At ±3 and ±4, where few have one, the correction for the defect's images averages 0.4 eV (25%). No higher charge has one, so those are the least sure. ", "notes": ["With the defect in charge +2, the passivant has left the vacancy's neighbours, and bonds only to O213 and O245; 15 bonds beyond the defect's own atoms have formed or broken, so the changes include a rearrangement of the stack.", "With the defect in charge 0, 6 bonds beyond the defect's own atoms have formed or broken, so the changes include a rearrangement of the stack."], "conventions": "A shift is positive where the binding energy is higher, and counts from a layer's mean line in the clean stack: O 1s and Al 2p from that of the amorphous Al₂O₃ and Si 2p from that of the Si. A mean line is that of the layer's regular inner atoms, with their mean initial state and the mean screening of up to three of them. A shift's initial-state part is that of the core's Kohn–Sham level in the ground state, and its final-state part is the rest, which comes from how the hole is screened. Each binding energy is calculated as a difference from the same line in a gas, and put on an absolute scale by the measured O 1s at 539.9 eV in H₂O (as given in Huang, J. Chem. Theory Comput., 20, 7990, 2024), Si 2p at 107.3 eV in SiH₄ (as given in Ozaki, arXiv:1607.05544, 2016) and Al 2p at 79.33 eV in Al(C₅H₇O₂)₃ (as given in Schaaf, Lawrence Berkeley Laboratory preprint LBL-4176, 1975, on an old scale that is probably about 0.2 eV low). A shift uses no measured value. The valence edge of Si is its bulk's, at the layer's middle in the clean stack, in each functional's own bands, and a crystal's includes spin–orbit coupling. Its distance from this cell's last filled level is our DFT code's, with r²SCAN's for PBEsol. A measurement from the Fermi level is higher by that level's height over the edge. An IAO charge is an atom's charge in our DFT code's intrinsic atomic orbitals, in HSE06, without the hole. Atoms keep their numbers in the clean stack. A depth counts from the plane that divides two layers, which an interface's own atoms can lie on either side of. Interface 1 is the upper (001) face of Si under Al₂O₃. Interface 2 is the lower (001) face of Si under Al₂O₃. Added atoms follow the last. A change is an atom's binding energy with the defect, less its own in the clean stack. Places in Å count from the defect's centre, with z across the layers.", "mean_lines_of_the_clean_stack": [{"line": "Si 2p", "layer": "Si", "inner_atoms": 72, "of_which_a_hole_counts_in_the_mean": 1, "shift_eV": "the zero", "Si 2p binding energy from the valence edge of Si, eV": {"HSE06": 99.17, "r²SCAN": 99.29, "PBEsol": 99.62}, "standard_deviation_of_their_initial_state_shifts_in_PBEsol_eV": 0.08, "slope_of_the_layer's_initial_state_shifts_along_z_in_PBEsol_eV_per_nm": 0.03, "part of the line that is screening by the other layers, in the continuum model, eV": 0.02}, {"line": "Al 2p", "layer": "amorphous Al₂O₃", "inner_atoms": 40, "of_which_a_hole_counts_in_the_mean": 3, "shift_eV": "the zero", "Al 2p binding energy from the valence edge of Si, eV": {"HSE06": 74.8, "r²SCAN": 75.07, "PBEsol": 75.21}, "standard_deviation_of_their_initial_state_shifts_in_PBEsol_eV": 0.45, "slope_of_the_layer's_initial_state_shifts_along_z_in_PBEsol_eV_per_nm": 0.68, "part of the line that is screening by the other layers, in the continuum model, eV": -0.11}, {"line": "O 1s", "layer": "amorphous Al₂O₃", "inner_atoms": 62, "of_which_a_hole_counts_in_the_mean": 3, "shift_eV": "the zero", "O 1s binding energy from the valence edge of Si, eV": {"HSE06": 531.23, "r²SCAN": 531.54, "PBEsol": 531.76}, "standard_deviation_of_their_initial_state_shifts_in_PBEsol_eV": 0.49, "slope_of_the_layer's_initial_state_shifts_along_z_in_PBEsol_eV_per_nm": 0.68, "part of the line that is screening by the other layers, in the continuum model, eV": -0.12}], "the_same_atoms_in_the_clean_stack": [{"atom": "O213", "place": "2.8 Å into the amorphous Al₂O₃ from interface 1", "bonds_angstrom": {"Al158": 1.778, "Al197": 1.816, "Al214": 1.915}, "bond_angles_degrees": [98, 121, 135], "iao_charge": -0.89, "O 1s shift, eV": {"HSE06": -0.49, "r²SCAN": -0.48, "PBEsol": -0.47}, "parts_of_PBEsol's_shift_eV": {"initial_state": -0.32, "final_state": -0.15}}, {"atom": "Si101", "place": "0.2 Å into the Si from interface 1", "bonds_angstrom": {"O112": 1.684, "O107": 1.717, "Si90": 2.381, "Si95": 2.438}, "iao_charge": 1.0, "Si 2p shift, eV": {"HSE06": 2.43, "r²SCAN": 2.42, "PBEsol": 2.16}, "parts_of_PBEsol's_shift_eV": {"initial_state": 1.72, "final_state": 0.44}}, {"atom": "Al202", "place": "2.1 Å into the amorphous Al₂O₃ from interface 1", "bonds_angstrom": {"O183": 1.732, "O245": 1.79, "O234": 1.853, "O107": 1.965, "O112": 2.016}, "iao_charge": 1.32, "Al 2p shift, eV": {"HSE06": -0.17, "r²SCAN": -0.18}, "parts_of_PBEsol's_shift_eV": {"initial_state": 0.11, "final_state": -0.32}}], "with_the_defect": [{"charge": "+2", "net_spin_moment_mu_B": 0, "Fermi levels at which our DFT code's HSE06 has it lowest of the charges that stayed at the defect, in eV over the valence edge of Si where that layer comes nearest, in a gap of 1.13 eV": [0.0], "place": "1.0 Å into the amorphous Al₂O₃ from interface 1", "new_bonds_angstrom": {"Si101–Si102": 2.43, "O105–Al197": 1.92, "O113–Al202": 1.89, "O116–Al253": 1.91, "Al158–O239": 1.77, "Al161–O233": 1.99, "Al168–O186": 1.92, "O183–Al199": 1.85, "O213–H256": 0.98, "O245–H257": 0.97}, "broken_bonds_angstrom": {"O112–Al199": 2.82, "Al132–O186": 2.79, "O152–Al253": 2.92, "O156–Al158": 3.01, "Al168–O196": 3.04, "Al175–O251": 2.77, "Al197–O239": 2.75, "O213–Al214": 2.87, "O227–Al253": 3.23}, "atoms_with_a_hole": [{"atom": "O213", "which": "bonded to the added H", "place": "2.3 Å into the amorphous Al₂O₃ from interface 1", "bonds_angstrom": {"H256": 0.977, "Al158": 1.857, "Al197": 1.925}, "bond_angles_degrees": [114, 118, 119], "iao_charge": -0.77, "O 1s shift, eV": {"HSE06": 2.1, "r²SCAN": 2.05, "PBEsol": 1.84}, "parts_of_PBEsol's_shift_eV": {"initial_state": 1.75, "final_state": 0.09}, "change_eV": {"HSE06": 2.59, "r²SCAN": 2.54, "PBEsol": 2.31}, "parts_of_PBEsol's_change_eV": {"initial_state": 2.07, "final_state": 0.24}}, {"atom": "Si101", "which": "3.5 Å from the defect's centre", "place": "0.7 Å into the Si from interface 1", "bonds_angstrom": {"O112": 1.633, "Si95": 2.347, "Si90": 2.355, "Si102": 2.427}, "iao_charge": 0.58, "Si 2p shift, eV": {"HSE06": 0.88, "r²SCAN": 0.89, "PBEsol": 0.74}, "parts_of_PBEsol's_shift_eV": {"initial_state": 0.48, "final_state": 0.26}, "change_eV": {"HSE06": -1.55, "r²SCAN": -1.53, "PBEsol": -1.41}, "parts_of_PBEsol's_change_eV": {"initial_state": -1.24, "final_state": -0.17}}, {"atom": "Al202", "which": "2.5 Å from the defect's centre", "place": "2.0 Å into the amorphous Al₂O₃ from interface 1", "bonds_angstrom": {"O112": 1.753, "O183": 1.816, "O234": 1.838, "O113": 1.892, "O245": 1.975}, "iao_charge": 1.29, "Al 2p shift, eV": {"HSE06": 0.19, "r²SCAN": 0.17, "PBEsol": 0.08}, "parts_of_PBEsol's_shift_eV": {"initial_state": 0.51, "final_state": -0.43}, "change_eV": {"HSE06": 0.36, "r²SCAN": 0.36, "PBEsol": 0.29}, "parts_of_PBEsol's_change_eV": {"initial_state": 0.4, "final_state": -0.11}}], "near_atoms_angstrom": {"H257": [0.69, 1.06, 0.14], "O245": [0.18, 0.99, 0.96], "O115": [-0.18, -1.75, 0.01], "Al249": [-0.19, -0.99, 1.62], "Al202": [-1.74, 1.47, 0.98], "H108": [2.29, 0.8, -0.52], "Si104": [-0.8, -2.31, -1.4], "O139": [1.41, -0.99, 2.38], "O112": [-2.92, 0.81, -0.13], "H256": [1.18, -2.91, 0.7], "Al169": [1.01, 2.07, 2.28], "O113": [-1.3, 3.1, 0.11], "Si97": [2.56, 1.12, -1.96], "Si101": [-2.82, 1.09, -1.73], "Si102": [-1.25, 2.93, -1.58], "O156": [-0.98, -2.24, 2.71], "O205": [2.44, 2.58, 1.39], "Al214": [3.16, -1.25, 2.12], "O213": [1.64, -3.54, 1.28], "Al158": [0.53, -4.78, 2.11], "Al197": [3.44, -4.05, 0.82]}, "PBEsol's initial-state changes of the near atoms' lines, with no hole, eV": {"O245 1s": 2.71, "O115 1s": 0.95, "Al249 2p": 0.88, "Al202 2p": 0.4, "Si104 2p": 0.59, "O139 1s": 1.36, "O112 1s": -0.88, "Al169 2p": 1.09, "O113 1s": 1.3, "Si97 2p": 0.56, "Si101 2p": -1.24, "Si102 2p": -0.13, "O156 1s": 0.01, "O205 1s": 0.92, "Al214 2p": 0.86, "O213 1s": 2.07, "Al158 2p": 0.53, "Al197 2p": 1.69}}, {"charge": "0", "net_spin_moment_mu_B": 0, "place": "0.2 Å into the Si from interface 1", "new_bonds_angstrom": {"Si101–H256": 1.51, "Si102–H257": 1.49, "O113–Al202": 1.89, "Al161–O233": 1.98, "O166–Al174": 2.25, "O183–Al199": 2.0}, "broken_bonds_angstrom": {"Al132–O201": 2.47, "Al168–O196": 2.66, "Al175–O251": 2.64}, "atoms_with_a_hole": [{"atom": "O213", "which": "6.4 Å from the defect's centre", "place": "2.8 Å into the amorphous Al₂O₃ from interface 1", "bonds_angstrom": {"Al158": 1.786, "Al197": 1.829, "Al214": 1.939}, "bond_angles_degrees": [97, 123, 135], "iao_charge": -0.89, "O 1s shift, eV": {"HSE06": -0.42, "r²SCAN": -0.42, "PBEsol": -0.41}, "parts_of_PBEsol's_shift_eV": {"initial_state": -0.2}, "change_eV": {"HSE06": 0.07, "r²SCAN": 0.07, "PBEsol": 0.06}, "parts_of_PBEsol's_change_eV": {"initial_state": 0.12, "final_state": -0.06}}, {"atom": "Si101", "which": "bonded to the added H", "place": "0.5 Å into the Si from interface 1", "bonds_angstrom": {"H256": 1.506, "O112": 1.672, "Si90": 2.346, "Si95": 2.37}, "iao_charge": 0.68, "Si 2p shift, eV": {"HSE06": 1.22, "r²SCAN": 1.24, "PBEsol": 1.05}, "parts_of_PBEsol's_shift_eV": {"initial_state": 0.68, "final_state": 0.37}, "change_eV": {"HSE06": -1.21, "r²SCAN": -1.18, "PBEsol": -1.1}, "parts_of_PBEsol's_change_eV": {"initial_state": -1.04, "final_state": -0.06}}, {"atom": "Al202", "which": "2.6 Å from the defect's centre", "place": "2.0 Å into the amorphous Al₂O₃ from interface 1", "bonds_angstrom": {"O245": 1.769, "O183": 1.778, "O112": 1.845, "O113": 1.885, "O234": 2.039}, "iao_charge": 1.32, "Al 2p shift, eV": {"HSE06": -0.09, "r²SCAN": -0.1, "PBEsol": -0.14}, "parts_of_PBEsol's_shift_eV": {"final_state": -0.35}, "change_eV": {"HSE06": 0.08, "r²SCAN": 0.08, "PBEsol": 0.08}, "parts_of_PBEsol's_change_eV": {"initial_state": 0.1, "final_state": -0.02}}], "near_atoms_angstrom": {"Si102": [0.58, 0.82, -0.12], "H256": [-0.91, -0.84, -0.6], "O113": [-0.07, 0.43, 1.38], "H257": [1.63, 1.82, 0.2], "Si94": [1.77, -0.71, -1.58], "Al202": [-0.47, -1.21, 2.21], "Si93": [-0.85, 1.92, -1.62], "Si101": [-1.97, -1.88, -0.31], "O112": [-2.0, -1.81, 1.37], "O245": [1.2, -1.77, 2.37], "O183": [-1.47, -0.28, 3.35], "Si86": [0.49, -2.21, -2.89], "Si85": [-2.25, 0.53, -2.95], "Si95": [-0.87, -3.6, -1.51], "Si90": [-3.64, -0.9, -1.64], "O144": [3.21, 2.69], "O234": [-0.72, -2.88, 3.35], "O110": [3.77, 2.72], "Al153": [4.38, 1.27, 2.18], "Si99": [3.75, 3.47, -0.34], "Si96": [1.91, 4.59, -1.41], "O213": [3.01, 4.84, 2.97]}, "PBEsol's initial-state changes of the near atoms' lines, with no hole, eV": {"Si102 2p": -0.41, "O113 1s": 1.04, "Si94 2p": 0.09, "Al202 2p": 0.1, "Si93 2p": -0.02, "Si101 2p": -1.04, "O112 1s": -0.16, "O183 1s": 0.68, "Si86 2p": -0.09, "Si85 2p": -0.03, "Si95 2p": -0.14, "Si90 2p": -0.13, "O144 1s": 0.17, "O234 1s": 0.13, "O110 1s": 0.08, "Al153 2p": 0.15, "Si99 2p": 0.09, "Si96 2p": 0.1}}], "agreement_of_the_functionals_on_the_changes": {"margin": 0.1, "all methods": {"on_each_atom's_sign": {"agree": 4, "disagree": 0, "too_close_to_tell": 2}, "on_each_pair's_order": {"agree": 14, "disagree": 0, "too_close_to_tell": 1}}, "r²SCAN against HSE06": {"on_each_atom's_sign": {"agree": 4, "disagree": 0, "too_close_to_tell": 2}, "on_each_pair's_order": {"agree": 14, "disagree": 0, "too_close_to_tell": 1}, "mean_difference": 0.0, "mean_absolute_difference_as_percent_of_the_mean_size": 1.7, "mean_absolute_difference_in_changes_between_atoms_as_percent_of_their_mean_size": 1.8}, "PBEsol against HSE06": {"on_each_atom's_sign": {"agree": 4, "disagree": 0, "too_close_to_tell": 2}, "on_each_pair's_order": {"agree": 14, "disagree": 0, "too_close_to_tell": 1}, "mean_difference": -0.0183, "mean_absolute_difference_as_percent_of_the_mean_size": 10.4, "mean_absolute_difference_in_changes_between_atoms_as_percent_of_their_mean_size": 10.4}}, "median minutes for one hole on 32 CPUs, with each functional starting from the last one's orbitals": {"PBEsol": 3.1, "r²SCAN": 4.1, "HSE06": 18.6}, "run_times": ["single points of the ground state in VASP, in PBEsol, then r²SCAN, then HSE06, 3 runs (255 to 256 atoms): 1,375 to 2,441 s each on 32 vCPUs (AMD EPYC, Intel Xeon).", "single points with a core hole in VASP, in PBEsol, then r²SCAN, then HSE06, 16 runs (255 to 256 atoms): 1,237 to 2,354 s each on 32 vCPUs (AMD EPYC, Intel Xeon)."]}